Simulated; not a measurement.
{"formula": "Hf2Pt2AlSb", "space_group": "I-42d", "property": "Seebeck coefficient against doping and temperature", "of": {"carriers": "holes"}, "method": {"name": "Boltzmann equation at a constant relaxation time, on r²SCAN's bands with spin–orbit coupling", "program": "The DFT code and BoltzTraP2 26.3.1", "known_error": "In our only tests with gaps over 1 eV in r²SCAN, on three oxides and TiCoSb, whose gaps reach 2.2 eV, it fell short of all 14 measured coefficients, typically by a third."}, "notes": ["BoltzTraP2 interpolated the bands from 172 k-points that symmetry leaves distinct, and misses further points near the edges by about 1 meV.", "In an intermetallic compound of a transition metal, HSE06 can make the gap far too wide.", "Each mass is that of one parabolic band with as many holes and the same conductivity or Seebeck coefficient. Those are of the holes alone, and count the undoped crystal's own among them.", "The values without an axis are for grains of all orientations side by side.", "While one sign of carrier conducts, the coefficient depends on how the relaxation time changes with energy, and not on its length. The second set of values has scattering in proportion to the density of states, which in doped crystals missed measurements by more, nearly always falling short, and sometimes had the wrong sign.", "The highest power factor is sought among the dopings of 10¹⁷ to 10²¹ per cm³ that give the coefficient the carriers' own sign, and leave the Fermi level within 0.5 eV of the gap.", "Doping only moves the Fermi level in the static crystal's bands, which is crude at 10²¹ per cm³. Phonon drag and polarons are left out, and whether the crystal can be so doped or so heated isn't calculated.", "The remaining notes are on the crystal's structure and ground state.", "In an intermetallic compound, boride, carbide or silicide of a transition metal, the gap in r²SCAN can be too wide as well as too narrow.", "With spin–orbit coupling a gap in r²SCAN is usually too narrow, so it needn't be nearer the real one than the gap without."], "caution": "Some of these results are doubtful; see the notes after them.", "values": {"net_doping_per_cm3": [1e+18, 1e+19, 1e+20, 1e+21], "seebeck_coefficient_microvolt_per_K": {"300 K": [583, 385, 195, 56], "600 K": [668, 470, 275, 102], "900 K": [437, 515, 323, 138]}, "seebeck_coefficient_with_scattering_by_density_of_states_microvolt_per_K": {"300 K": [536, 339, 153, 15], "600 K": [614, 416, 221, 44], "900 K": [279, 456, 265, 77]}, "seebeck_coefficient_by_axis_microvolt_per_K": {"a": {"300 K": [582, 384, 195, 57], "600 K": [669, 472, 276, 103], "900 K": [431, 517, 324, 140]}, "c": {"300 K": [584, 387, 196, 53], "600 K": [666, 468, 273, 97], "900 K": [451, 512, 320, 134]}}, "conductivity_over_relaxation_time_1e18_per_ohm_m_s": {"300 K": [0.023, 0.23, 2.3, 19], "600 K": [0.021, 0.21, 2.0, 17], "900 K": [0.023, 0.17, 1.6, 13]}, "conductivity_over_relaxation_time_by_axis_1e18_per_ohm_m_s": {"a": {"300 K": [0.024, 0.24, 2.4, 20], "600 K": [0.022, 0.22, 2.1, 17], "900 K": [0.024, 0.18, 1.7, 14]}, "c": {"300 K": [0.021, 0.21, 2.1, 18], "600 K": [0.019, 0.19, 1.9, 15], "900 K": [0.021, 0.15, 1.5, 12]}}, "undoped_seebeck_coefficient_microvolt_per_K": {"600 K": -165, "900 K": -169}, "undoped_seebeck_coefficient_with_scattering_by_density_of_states_microvolt_per_K": {"600 K": -470, "900 K": -296}, "undoped_seebeck_coefficient_by_axis_microvolt_per_K": {"a": {"600 K": -172, "900 K": -183}, "c": {"600 K": -149, "900 K": -137}}, "undoped_conductivity_over_relaxation_time_1e18_per_ohm_m_s": {"600 K": 0.00033, "900 K": 0.018}, "undoped_conductivity_over_relaxation_time_by_axis_1e18_per_ohm_m_s": {"a": {"600 K": 0.00035, "900 K": 0.019}, "c": {"600 K": 0.0003, "900 K": 0.015}}, "undoped_carriers_of_each_sign_per_cm3": {"600 K": 6700000000000000.0, "900 K": 4.2e+17}, "fermi_level_below_the_valence_band_top_eV": {"300 K": [-0.11, -0.05, 0.02, 0.16], "600 K": [-0.28, -0.16, -0.04, 0.14], "900 K": [-0.47, -0.3, -0.12, 0.1]}, "conductivity_mass_in_electron_masses": {"300 K": [1.2, 1.2, 1.2, 1.4], "600 K": [1.4, 1.4, 1.4, 1.7], "900 K": [1.7, 1.7, 1.7, 2.1]}, "seebeck_mass_in_electron_masses": {"300 K": [2.0, 2.0, 2.0, 1.9], "600 K": [1.9, 1.9, 1.9, 1.8], "900 K": [1.9, 1.9, 1.9, 1.8]}, "highest_power_factor_over_relaxation_time_1e10_W_per_m_K2_s": {"300 K": 9.5, "600 K": 21, "900 K": 27}, "doping_at_that_power_factor_per_cm3": {"300 K": 2e+20, "600 K": 4e+20, "900 K": 6e+20}, "seebeck_coefficient_at_that_power_factor_microvolt_per_K": {"300 K": 144, "600 K": 162, "900 K": 178}, "gap_of_these_bands_eV": 1.03}, "structure": {"cell": {"a": 6.266, "c": 12.53}, "sites": [["Hf", "8c", 0, 0, 0.2455], ["Pt", "8d", 0.2393, 0.25, 0.125], ["Al", "4a", 0, 0, 0], ["Sb", "4b", 0, 0, 0.5]], "relaxed_in": "r²SCAN", "starting_structure": "a calculated one from the Open Quantum Materials Database"}, "ground_state": {"method": "r²SCAN", "program": "dft", "energy_above_hull_meV_per_atom": 0, "magnetic_order": "none"}, "notes_on_the_results": {"notes": ["The undoped crystal's own electrons and holes change the coefficient by 10 μV/K or more up to 10¹⁸ per cm³ at 900 K, and the second set's often at heavier doping and lower temperature too. Those values hang on the gap, and on giving electrons and holes the same relaxation time. HSE06 gives these bands a gap of 1.24 eV.", "The bands have a gap of 1.03 eV, against a gap of 1.15 eV without spin–orbit coupling.", "Within 0.3 eV of their top, the valence bands have maxima at Γ (one valley, shared by 2 bands).", "The undoped values hang on the gap, and the coefficient above all on the assumption that electrons and holes have the same relaxation time. At 600 K they hold only for a perfect crystal, since a real one's defects can outnumber so few carriers. At 300 K the gap is too wide for the sums to give them."]}, "run_times": {"this_property": ["r²SCAN+SOC single point with band energies, 3 runs (12 atoms, 36 k-points): from 33 s (bands at 20 k-points) to 46 s (bands at 94 k-points) on 16 vCPUs, summing to 2.0 min.", "BoltzTraP2, band interpolation and Boltzmann transport (12 atoms, 26 bands, 172 irreducible k-points): 8 s on 4 vCPUs (AMD EPYC).", "BoltzTraP2, band interpolation and search for valleys (12 atoms, 26 bands, 172 irreducible k-points): 3 s on 4 vCPUs (AMD EPYC).", "Together these used 33 vCPU-minutes."]}}